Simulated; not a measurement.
{"formula": "PbFe12O19", "space_group": "P6_3/mmc", "property": "a calculation that gave no result", "of": "relaxed structure and ground state", "method": {"name": "vdW-DF-cx", "program": "VASP 6.6.1", "in_general": "The crystal is relaxed with density functional theory in VASP, a plane-wave PAW code, using vdW-DF-cx, a nonlocal van der Waals functional, with spin. DFT starts from a learned potential's guess (PET-MAD or PET-OMat) where that lies near the starting structure, and from the starting structure too where the guess goes far. A few collinear magnetic orders are tried wherever a moment survives, and the relaxation keeps the starting symmetry unless such an order lowers it. All this is at 0 K, for perfectly ordered crystals, without zero-point energy, spin–orbit coupling or a Hubbard U. VASP gives the energies, forces and stresses, and our own optimiser moves the atoms and the cell, with the stress corrected for the finite cutoff."}, "notes": ["Its times may leave out other runs that it had begun."], "structure": {"relaxed_in": null, "starting_structure": "a calculated one from the Materials Project", "before_relaxation": {"space_group": "P6_3/mmc", "cell": {"a": 5.966, "c": 23.222}, "sites": [["Pb", "2c", "1/3", "2/3", 0.25], ["Fe", "2a", 0, 0, 0], ["Fe", "2b", 0, 0, 0.25], ["Fe", "4f", "1/3", "2/3", 0.5269], ["Fe", "4f", "1/3", "2/3", 0.6909], ["Fe", "12k", 0.1678, 0.3356, 0.1085], ["O", "4e", 0, 0, 0.1522], ["O", "4f", "1/3", "2/3", 0.0562], ["O", "6h", 0.8174, 0.6348, 0.25], ["O", "12k", 0.1518, 0.3036, 0.5505], ["O", "12k", 0.4976, 0.9952, 0.1498]]}}, "notes_on_the_results": {"notes": ["It was stopped before it finished."]}, "run_times": {"this_calculation": ["The learned potential PET-OMat, first guess at the structure, which DFT may not use (64 atoms): 9 s on 4 vCPUs (Intel Xeon).", "VASP, vdW-DF-cx single point (64 atoms, 9 k-points, spin-polarised, light settings): 19 min on 32 vCPUs (Intel Xeon).", "The learned potential PET-OMat, finite-difference Hessian to precondition DFT's relaxation (64 atoms): 11 s on 4 vCPUs (Intel Xeon).", "VASP, vdW-DF-cx relaxation, unfinished (64 atoms, 50 k-points, spin-polarised): 10 h on 32 vCPUs (Intel Xeon).", "Together these used 330 vCPU-hours."]}}